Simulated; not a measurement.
{"formula": "YbPdH3", "space_group": "Pm-3m", "property": "electric field gradients and quadrupole couplings", "method": {"name": "r²SCAN", "program": "dft", "known_error": "In our tests on 74 crystals, 83 quadrupole couplings of various elements lay typically 10% from the measured ones, and within 25% four times in five, though small ones can be far off."}, "notes": ["The gradients are for atoms at rest. Vzz is the tensor's principal value of largest size. A coupling is the size of eQVzz/h, for the isotope's tabulated quadrupole moment Q (Stone, IAEA, INDC(NDS)-0833, 2021).", "Spin–orbit coupling is left out, which can move the gradients at and beside Yb. In our tests it moved some heavy elements' by next to nothing, and Bi's in Bi₂Se₃ by over half.", "Our tests had no ²H.", "The remaining notes are on the crystal's structure and ground state.", "r²SCAN binds trivalent Yb too weakly, by about 0.6 eV for each Yb atom beyond its usual error, and divalent YbCl₂ by 0.4, in our tests against measurement. It also puts Yb's filled 4f levels too high, which narrows the gap of a compound of divalent Yb or closes it."], "caution": "The crystal's structure or ground state is in some doubt; see the notes after the results.", "structure": {"cell": {"a": 3.692}, "sites": [["Yb", "1a", 0, 0, 0], ["Pd", "1b", 0.5, 0.5, 0.5], ["H", "3c", 0, 0.5, 0.5]], "relaxed_in": "r²SCAN", "starting_structure": "a calculated one from the Materials Project"}, "values": {"sites": {"Yb": {"Vzz_1e21_V_per_m2": 0.0}, "Pd": {"Vzz_1e21_V_per_m2": 0.0}, "H": {"Vzz_1e21_V_per_m2": 0.47, "asymmetry": 0.0, "Vzz_axis": "along ⟨100⟩ (towards a neighbouring Pd)", "isotope": "2H", "quadrupole_coupling_size_MHz": 0.032, "highest_NQR_line_MHz": 0.024}}}, "ground_state": {"method": "r²SCAN", "program": "dft", "energy_above_hull_meV_per_atom": 12, "magnetic_order": "none"}, "notes_on_the_results": {"notes": ["Among the atoms of H, Vzz lies along 3 different directions.", "The remaining notes are on the crystal's structure and ground state.", "Spin–orbit coupling takes the ground state's density of states at the Fermi level from 0.26 to 1.61 per eV per atom. So large a change may come from a sharp peak, and is then unreliable."]}, "run_times": {"this_property": ["r²SCAN single point with electric field gradients, 2 runs (5 atoms): 9 s (3,456 k-points) and 14 s (8,788 k-points) on 4 vCPUs (AMD EPYC)."]}}